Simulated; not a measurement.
{"formula": "CuSbS2", "space_group": "P-1", "property": "effective masses", "method": {"name": "r²SCAN+rVV10 without spin–orbit coupling or phonons, as the bare bands' conductivity masses, averaged over each edge's carriers at 300 K", "program": "The DFT code and BoltzTraP2 26.3.1"}, "notes": ["A carrier's mass is the harmonic mean over directions.", "The distance to the next band is the least at one k-point, among the states within 0.1 eV of the edge.", "Coordinates of k are in the reciprocal axes of the conventional cell.", "The remaining notes are on the crystal's structure and ground state.", "r²SCAN+rVV10 puts Cu's and Ag's filled d levels too high, so such a compound's gap is typically 0.6 to 1.1 eV too narrow, and can close."], "caution": "Some of these results are doubtful; see the notes after them.", "structure": {"cell": {"a": 5.721, "b": 5.837, "c": 6.622, "alpha": 118.34, "beta": 102.49, "gamma": 98.08}, "sites": [["Cu", "2i", 0.0432, 0.029, 0.3368], ["Sb", "2i", 0.4094, 0.6387, 0.7818], ["S", "2i", 0.1841, 0.3661, 0.29], ["S", "2i", 0.3407, 0.1854, 0.734]], "relaxed_in": "r²SCAN+rVV10", "starting_structure": "a calculated one from the Alexandria database"}, "values": {"electron_mass_mₑ": 0.36, "electron_masses_by_direction_mₑ": {"at 5° from b": 0.16, "at 5° from a": 0.62, "at 4° from the normal to the ab plane": 2.1}, "electron_mass_within_layers_mₑ": 0.42, "electron_density_of_states_mass_mₑ": 0.8, "effective_density_of_conduction_states_at_300_K_per_cm3": 1.8e+19, "conduction_bottom_at": "near k = (0.45, 0.51, −0.4)", "distance_to_the_next_conduction_band_eV": 0.18, "hole_mass_mₑ": 0.88, "hole_masses_by_direction_mₑ": {"at 15° from [111]": 0.62, "at 20° from [01−1]": 0.72, "at 13° from [1−1−1]": 2.5}, "hole_mass_within_layers_mₑ": 0.69, "hole_density_of_states_mass_mₑ": 1.7, "effective_density_of_valence_states_at_300_K_per_cm3": 5.8e+19, "valence_top_at": "near k = (0.32, −0.38, 0)", "distance_to_the_next_valence_band_eV": 0.41}, "ground_state": {"method": "r²SCAN+rVV10", "program": "dft", "energy_above_hull_meV_per_atom": 137, "magnetic_order": "none"}, "notes_on_the_results": {"notes": ["The gap of these bands, 0.67 eV, is well under HSE06's with spin–orbit coupling, 1.20, so a light band's mass is probably too light.", "The remaining notes are on the crystal's structure and ground state.", "Another structure of this formula, a measured one (COD 9009503) in space group Pnma, lies 135 meV per atom below the crystal."], "on_the_method": {"known_error": "These bands' gap is far from HSE06's, which our tests don't cover, and a light band's mass can then be off by a factor of two or more."}}, "run_times": {"this_property": ["r²SCAN+rVV10 single point with band energies, 6 runs (8 atoms, 150 k-points): from 7 s (bands at 2 k-points) to 18 s (bands at 320 k-points) on 16 vCPUs, summing to 73 s.", "BoltzTraP2, band interpolation and Boltzmann transport (8 atoms, 4 bands, 619 irreducible k-points): 11 s on 4 vCPUs (Intel Xeon).", "Together these used 20 vCPU-minutes."]}}